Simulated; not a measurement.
{"property": "formation energy and charge levels of a defect in a 2D semiconductor or insulator", "host": "monolayer antimonene (buckled honeycomb)", "formula": "Sb", "defect": "Cl on a site of Sb", "symbol": "Cl_Sb", "series": ["Atoms on a site of Sb, in monolayer antimonene, with what is put in changing", "Monolayers with Cl on the site of an atom, with the host changing"], "method": "Plane-wave PAW DFT in our DFT code, on a free-standing monolayer that repeats only in its plane, with no symmetry and no vibrations. r²SCAN+rVV10 made 95 rough relaxations in a cell of 24 sites at one k-point, from different sites, remade bonds, random moves and net spins, and from the lowest neutral shapes among 120 relaxations in the learned potential PET-MAD and in another. r²SCAN+rVV10 relaxed the lowest few at each charge in the main cell of 72 sites at Γ, and HSE06, which has no dispersion here, relaxed the lowest few of those, and each charge's shape at the next. r²SCAN+rVV10 also tried HSE06's lowest. rev-vdW-DF2 relaxed only r²SCAN+rVV10's lowest, or failing that HSE06's. Each of these three functionals has its own lattice, which is held. Forces were brought under 0.025 eV/Å. The charges from −2 to +2 were tried. The screened hybrid is a single point on HSE06's structure. It is r²SCAN with a share of exact exchange that follows the sheet's calculated screening, from 7% at short range to 100% at long range. Spin–orbit coupling is only in the values that name it, which are single points with any moment along the normal. Each listed charge's lowest state in the main cell was tested by our DFT code's search for lower electronic states. A charged cell is corrected to a lone defect by our own form of the dielectric-slab correction (after Komsa and others, Phys. Rev. X 4, 031044), with r²SCAN+rVV10's static polarisabilities and the far atoms' potentials.", "lab_check_and_known_error": "This kind missed its lab check for levels, sites and ionisation energies, and passed it for the type of doping. The levels were measured by tunnelling in Mo and W dichalcogenides on substrates, while these sheets are free, and are themselves uncertain by 0.1 to 0.35 eV. With spin–orbit shifts added, HSE06's one-electron levels missed 21 measured depths by 0.30 eV on average (14% of the gap, against a mark of 10%), mostly by being shallower, and ordered 87% of clearly different pairs rightly. Its charge transition levels missed 12 by 0.29 eV (15%), the screened hybrid's by 0.27 (14%), and both ordered only 55% rightly. HSE06 had the measured type of doping in 24 of 26 cases, and the site, shape or spin in 10 of 14, some of them measured on thicker crystals, and two hosts' ionisation energies missed by 3% on average. Before doubtful measurements were set aside those were 25 of 29, 10 of 15 and, for three hosts, 6%. No formation energy was checked against a measurement. In r²SCAN+rVV10, and mostly in Mo and W dichalcogenides, a cell about twice as large moved formation energies and levels by 0.02 eV on average (under 1% of the mean energy or gap), though a shallow carrier's can move by 0.2. In that functional VASP repeated 49 formation energies to 0.02 eV on average (0.7% of their mean size), and 99 levels to under 0.01 eV (0.3% of the gap). In 59 cases from across this kind, a search with three times the starts found an HSE06 state that was over 0.1 eV lower (4% of a typical gap) at 10 of 195 charges, by up to 0.85 eV, though at none in a Mo or W dichalcogenide.", "definitions": "A defect counts as named while its guests stay near their sites and no other atom leaves its own by most of a bond. Other defects of the same atoms, such as swaps, weren't searched in full. Charge transition levels are thermodynamic, between the lowest shapes and spins found at each charge, and include the weakly screened energy of charging a sheet in vacuum. Of the band gaps, only the screened hybrid's and G₀W₀'s have that energy too, so a level just beyond another method's edge (a negative depth) can be inside a free sheet's gap. The screened hybrid's depths can be a few tenths of an eV too large, as its gap is mostly wider than G₀W₀'s and lacks spin–orbit coupling. A substrate or a dielectric would narrow the gap, and make donors and acceptors shallower. A carrier spreads over the cell if its mean weight on the outer half of the atoms is over 60% of that on all. A charge that is only such a carrier isn't counted, and a method that doesn't hold a charge has no value for its levels. A defect that is positive at mid-gap acts as a donor, and one that is negative as an acceptor, while a neutral one may still be a deep trap. There two charges are given where a level lies within 0.1 eV, and a neutral defect's spread carrier counts as given up. The screening length is 2π times the in-plane polarisability. One-electron levels are Kohn–Sham eigenvalues above that method's valence band, aligned by the far atoms with no charge correction. They're among the ten bands on either side of the last filled one, less those that spread over the cell. Without spin or spin–orbit coupling each holds two electrons. HSE06's solid reservoirs have r²SCAN+rVV10's cells, which are scaled to its own minimum unless they hold layers, chains or molecules. In a limit that is rich in one of the host's elements, the monolayer sets the other's, and no further compound is considered. A method in which the monolayer is unstable against its elements has no such limits. Heights count from the bent sheet, and nearest atoms are in Å from the defect's middle, with z along the normal. Moments are Hirshfeld's. A small v is a vacancy.", "notes": ["In HSE06 and r²SCAN+rVV10 neutral Cl_Sb is metastable, since the same atoms are lower as another defect, which is described at the end. No barrier between them was calculated, and no other neutral value is of that form.", "Cl_Sb(+1) ended with another shape in rev-vdW-DF2 than it started with.", "In HSE06 the level to the charge +2 lies well inside the valence band, and isn't listed.", "In HSE06 the level to the charge -2 lies well inside the conduction band, and isn't listed.", "In the screened hybrid the charge +1 is stable over less than 0.15 eV, which is within the method's error."], "host_values": {"lattice_constants_Å": {"HSE06": [4.08], "r²SCAN+rVV10": [4.071], "rev-vdW-DF2": [4.098]}, "bonds_in_HSE06_Å": {"Sb–Sb": [2.85]}, "band_gap_eV": {"HSE06": 1.8, "screened hybrid": 2.53, "r²SCAN+rVV10": 1.5, "rev-vdW-DF2": 1.22, "r²SCAN+rVV10 with spin–orbit coupling": 1.23, "G₀W₀ from r²SCAN, on HSE06's structure": 2.48}, "valence_band_from_the_vacuum_eV": {"HSE06": -5.24, "screened hybrid": -5.63, "r²SCAN+rVV10": -5.07, "rev-vdW-DF2": -4.96, "r²SCAN+rVV10 with spin–orbit coupling": -4.8}, "static_screening_length_in_r²SCAN+rVV10_Å": 31.1}, "formation_energy_when_neutral_eV": {"caution": "Some of these results are doubtful; see the notes after them.", "from Cl₂ gas and solid Sb (R-3m)": {"HSE06": 0.08, "r²SCAN+rVV10": -0.27, "rev-vdW-DF2": -0.37}, "with Sb from the monolayer itself": {"HSE06": 0.14, "r²SCAN+rVV10": -0.08, "rev-vdW-DF2": -0.17}, "notes_on_the_results": {"caution": ["The defect overlaps its images, so this value depends on the cell's size. In r²SCAN+rVV10 it moves by +0.12 eV from Γ to the zone's boundary. At the charge 0 the same atoms were 0.1 eV lower as another defect, in HSE06, which isn't counted."]}}, "charge_with_the_Fermi_level_at_mid_gap": {"HSE06": "0", "screened hybrid": "0", "r²SCAN+rVV10": "0", "rev-vdW-DF2": "0"}, "charges_stable_within_the_gap": {"HSE06": [0, -1], "screened hybrid": [1, 0, -1]}, "charge_transition_levels": [{"transition": "(+1/0)", "caution": "Some of these results are doubtful; see the notes after them.", "from_the_vacuum_eV": {"HSE06": -5.55, "screened hybrid": -5.58, "r²SCAN+rVV10": -5.58, "rev-vdW-DF2": -5.49, "r²SCAN+rVV10 with spin–orbit coupling": -5.55}, "above_the_valence_band_eV": {"HSE06": -0.31, "screened hybrid": 0.05, "r²SCAN+rVV10": -0.51, "rev-vdW-DF2": -0.53, "r²SCAN+rVV10 with spin–orbit coupling": -0.75}, "below_the_conduction_band_eV": {"HSE06": 2.11, "screened hybrid": 2.48, "r²SCAN+rVV10": 2.01, "rev-vdW-DF2": 1.75, "r²SCAN+rVV10 with spin–orbit coupling": 1.98}, "notes_on_the_results": {"caution": ["At the charge +1 the carrier is lower when spread over the cell in r²SCAN+rVV10, where a higher state that holds it is counted. At the charge 0 the same atoms were 0.1 eV lower as another defect, in HSE06, which isn't counted."]}}, {"transition": "(0/-1)", "caution": "Some of these results are doubtful; see the notes after them.", "from_the_vacuum_eV": {"HSE06": -3.69, "screened hybrid": -3.76, "r²SCAN+rVV10": -3.72, "rev-vdW-DF2": -3.7, "r²SCAN+rVV10 with spin–orbit coupling": -3.7}, "above_the_valence_band_eV": {"HSE06": 1.55, "screened hybrid": 1.87, "r²SCAN+rVV10": 1.35, "rev-vdW-DF2": 1.26, "r²SCAN+rVV10 with spin–orbit coupling": 1.1}, "below_the_conduction_band_eV": {"HSE06": 0.25, "screened hybrid": 0.66, "r²SCAN+rVV10": 0.15, "rev-vdW-DF2": -0.04, "r²SCAN+rVV10 with spin–orbit coupling": 0.13}, "notes_on_the_results": {"caution": ["At the charge 0 the same atoms were 0.1 eV lower as another defect, in HSE06, which isn't counted."]}}], "agreement_of_the_methods": "HSE06, r²SCAN+rVV10 and rev-vdW-DF2 disagree on the sign of the formation energy from the elements, and span 0.45 eV, or 122% of the largest. HSE06, screened hybrid, r²SCAN+rVV10 and rev-vdW-DF2 agree on its charge at mid-gap. From the vacuum, the 4 functionals' (+1/0) levels span 0.09 eV, or 5% of HSE06's gap. From the vacuum, the 4 functionals' (0/-1) levels span 0.07 eV, or 4% of HSE06's gap.", "states": [{"charge": 1, "method": "HSE06", "net_spin_μB": 1, "structure": "One Cl lies 0.05 Å inwards and 0.44 Å sideways from a site of Sb, with 2 Sb at 2.62 Å. From it, that site's other neighbours are 1 Sb at 3.76 Å. The sheet bends by 0.4 Å across the cell.", "largest_moments_μB": ["Sb 0.67"], "Bader_charges_e": ["Cl -0.59"], "one_electron_levels_in_the_gap_eV": {"HSE06": ["0.98: up, empty, 88% on Sb, 12% on Cl", "1.51: up, empty, 89% on Sb, 11% on Cl", "0.84: down, empty, 89% on Sb, 11% on Cl", "1.33: down, empty, 95% on Sb, 5% on Cl", "1.53: down, empty, 89% on Sb, 11% on Cl"], "r²SCAN+rVV10 with spin–orbit coupling": ["0.27: empty", "0.42: empty", "0.75: empty", "0.86: empty", "0.91: empty"]}, "charge_correction_eV": 0.6, "nearest_atoms": ["Cl 0.00 0.00 0.96", "Sb -1.80 -1.35 -0.37", "Sb 0.27 2.24 -0.36", "Sb 2.73 -1.57 -1.09", "Sb -3.81 -0.21 1.25", "Sb -1.73 3.41 1.25", "Sb -1.57 -3.78 1.09", "Sb 2.49 3.25 1.10", "Sb 4.46 -0.29 0.73", "Sb 2.48 -3.72 0.73"]}, {"charge": 0, "method": "HSE06", "net_spin_μB": 0, "structure": "One Cl lies 1.30 Å outwards and 0.94 Å sideways from a site of Sb, with 1 Sb at 2.40 Å. From it, that site's other neighbours are 2 Sb at 4.16 Å. Of the host's atoms, these have drawn together: Sb–Sb from 4.08 to 3.10 Å. The sheet bends by 0.4 Å across the cell.", "Bader_charges_e": ["Cl -0.61"], "one_electron_levels_in_the_gap_eV": {"HSE06": ["1.52: empty, 99% on Sb"], "r²SCAN+rVV10 with spin–orbit coupling": ["0.94 (×2): empty"]}, "nearest_atoms": ["Cl 0.41 -0.23 2.43", "Sb 1.55 -0.90 0.43", "Sb -2.24 -0.50 -0.75", "Sb -0.70 2.18 -0.77", "Sb 1.33 3.41 0.97", "Sb -2.30 -2.87 1.00", "Sb 1.79 -3.56 1.42", "Sb 3.97 0.22 1.40", "Sb -4.50 0.36 0.76", "Sb -2.56 3.71 0.74"], "next_states_found": [{"higher_by_eV": {"HSE06": 0.29}, "net_spin_μB": 2, "structure": "One Cl lies 1.05 Å outwards and 0.64 Å sideways from a site of Sb, with 1 Sb at 2.40 Å. From it, that site's other neighbours are 2 Sb at 4.08 Å. The sheet bends by 0.3 Å across the cell."}]}, {"charge": -1, "method": "HSE06", "net_spin_μB": 1, "structure": "One Cl lies 1.31 Å outwards and 0.87 Å sideways from a site of Sb, with 1 Sb at 2.40 Å. From it, that site's other neighbours are 2 Sb at 4.17 Å. The sheet bends by 0.5 Å across the cell.", "largest_moments_μB": ["Sb 0.36", "Sb 0.36"], "Bader_charges_e": ["Cl -0.61"], "one_electron_levels_in_the_gap_eV": {"HSE06": ["0.29: up, filled, 99% on Sb", "0.84: up, filled, 99% on Sb", "0.73: down, filled, 98% on Sb", "1.63: down, empty, 99% on Sb"], "r²SCAN+rVV10 with spin–orbit coupling": ["0.08: filled", "0.36: filled", "0.56: filled", "1.06: empty"]}, "charge_correction_eV": 0.63, "nearest_atoms": ["Cl 0.37 -0.22 2.47", "Sb 1.34 -0.77 0.34", "Sb -0.39 2.43 -0.66", "Sb -2.30 -0.87 -0.66", "Sb 1.71 -3.46 1.32", "Sb 3.85 0.25 1.34", "Sb 1.53 3.65 1.05", "Sb -2.39 -3.15 1.04", "Sb -2.38 3.69 0.90", "Sb -4.38 0.23 0.90"]}], "lowest_neutral_shapes_of_the_search": [{"method": "r²SCAN+rVV10, roughly, in the small cell", "above_the_lowest_eV": 0.0, "net_spin_μB": 0, "structure": "One Cl lies 1.19 Å outwards and 0.86 Å sideways from a site of Sb, with 1 Sb at 2.41 Å. From it, that site's other neighbours are 2 Sb at 3.99 and 4.06 Å. Of the host's atoms, these have drawn together: Sb–Sb from 4.07 to 3.17 Å. The sheet bends by 0.3 Å across the cell."}, {"method": "r²SCAN+rVV10, roughly, in the small cell", "above_the_lowest_eV": 0.21, "net_spin_μB": 2, "structure": "One Cl lies 0.60 Å outwards and 0.48 Å sideways from a site of Sb, with 1 Sb at 2.42 Å. From it, that site's other neighbours are 2 Sb at 3.71 Å."}, {"method": "r²SCAN+rVV10, roughly, in the small cell", "above_the_lowest_eV": 0.46, "net_spin_μB": 0, "structure": "One Cl lies 1.25 Å inwards and 0.35 Å sideways from a site of Sb, with 1 Sb at 2.45 Å. From it, that site's other neighbours are 2 Sb at 3.25 and 3.28 Å."}], "the_same_neutral_atoms_as_another_defect": {"lower_by_eV": {"HSE06": 0.1, "r²SCAN+rVV10": 0.07}, "method": "HSE06", "net_spin_μB": 0, "structure": "One Cl lies 2.09 Å beyond the sheet's outer plane of atoms, leaning from its nearest atom, with 1 Sb at 2.40 Å. A site of Sb is empty, and around it Sb–Sb is 3.10 and 3.96 (×2) Å, against 4.08 Å in the perfect sheet. Of the host's atoms, these have drawn together: Sb–Sb from 4.08 to 3.10 Å. The sheet bends by 0.3 Å across the cell."}, "run_times": ["r²SCAN+rVV10 single point in our DFT code (24 atoms): 11 s on 4 vCPUs (AMD EPYC).", "r²SCAN+rVV10 rough relaxations of the search, up to eight in turn, in our DFT code, 19 runs (24 atoms): 49 to 899 s each on 4 vCPUs (AMD EPYC, Intel Xeon).", "relaxations with a learned potential, and not DFT (24 atoms): 8 s on one shared H100.", "relaxations with the learned potential PET-MAD, and not DFT (24 atoms): 90 s on 16 vCPUs (AMD EPYC).", "r²SCAN+rVV10 single point in our DFT code, 7 runs (72 atoms): 28 to 147 s each on 16 vCPUs (AMD EPYC, Intel Xeon).", "r²SCAN+rVV10 relaxation in our DFT code, 16 runs (72 atoms): 79 to 1,020 s each on 16 vCPUs (AMD EPYC, Intel Xeon).", "HSE06 single point in our DFT code (72 atoms): 15 s on one H200.", "HSE06 relaxation in our DFT code, 12 runs (72 atoms): 12 to 24 s each on one H200.", "HSE06 relaxation in our DFT code, 4 runs (72 atoms): 458 to 1,170 s each on 16 vCPUs (Intel Xeon).", "HSE06 relaxation in our DFT code (72 atoms): 13 s on one H100.", "r²SCAN+rVV10 search for a lower electronic state in our DFT code, 6 runs (72 atoms): 102 to 644 s each on 16 vCPUs (AMD EPYC, Intel Xeon).", "HSE06 search for a lower electronic state in our DFT code, 4 runs (72 atoms): 24 to 38 s each on one H200.", "HSE06 search for a lower electronic state in our DFT code, 2 runs (72 atoms): 458 to 680 s each on 32 vCPUs (AMD EPYC, Intel Xeon).", "screened hybrid single point in our DFT code (72 atoms): 30 s on one H200.", "screened hybrid single point with a search for a lower electronic state in our DFT code, 2 runs (72 atoms): 647 to 2,366 s each on 32 vCPUs (AMD EPYC, Intel Xeon).", "rev-vdW-DF2 single point in our DFT code (72 atoms): 29 s on 16 vCPUs (AMD EPYC).", "rev-vdW-DF2 relaxation with a search for a lower electronic state in our DFT code, 5 runs (72 atoms): 117 to 426 s each on 16 vCPUs (AMD EPYC, Intel Xeon).", "r²SCAN+rVV10 spin–orbit single point in our DFT code (72 atoms): 15 s on one H200.", "r²SCAN+rVV10 spin–orbit single point with a search for a lower electronic state in our DFT code (72 atoms): 193 s on 32 vCPUs (Intel Xeon).", "r²SCAN+rVV10 spin–orbit single point with a search for a lower electronic state in our DFT code, 4 runs (72 atoms): 10 to 23 s each on one H200.", "screened hybrid single point with a search for a lower electronic state in our DFT code, 3 runs (72 atoms): 43 to 92 s each on one H200."]}